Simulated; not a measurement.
{"formula": "Ag9AlS6", "space_group": "P1", "property": "elastic stiffness", "method": {"name": "r²SCAN, from the stresses under strains of about 1% with the atoms relaxed, at 0 K", "program": "dft", "known_error": "In our tests of r²SCAN on semiconductors and insulators without moments, the bulk modulus was typically 6% from the measured one (167 crystals), and the shear modulus 4%, mostly too high (57). The strained cells have tetrahedra with Blöchl's correction."}, "notes": ["The constants are the independent ones, in Voigt's notation, with x along a and y in the plane of a and b.", "The first three moduli are a polycrystal's, as Hill's means of Reuss's and Voigt's bounds, and they give the sound speeds and the Debye temperature. The hydrostatic bulk modulus is a single crystal's, in the limit of zero pressure. The minimum conductivity is Cahill's estimate of what vibrations alone would carry in the same solid fully disordered, at high temperature, and isn't the crystal's.", "An elastically stable crystal can still have unstable vibrations.", "The remaining notes are on the crystal's structure and ground state.", "r²SCAN puts Cu's and Ag's filled d levels too high, so such a compound's gap is typically 0.6 to 1.1 eV too narrow, and can close."], "values": {"bulk_modulus_GPa": 63.5, "shear_modulus_GPa": 11.9, "young_modulus_GPa": 33.6, "poisson_ratio": 0.41, "elastically_stable": true, "elastic_constants_GPa": {"C11": 79.3, "C12": 56.9, "C13": 52.2, "C22": 92.2, "C23": 52.2, "C33": 82.1, "C44": 8.9, "C55": 10.6, "C66": 13.2, "C14": -0.1, "C15": 1.0, "C16": 1.1, "C24": 2.9, "C25": -0.9, "C26": 6.1, "C34": -0.6, "C35": 2.5, "C36": 0.2, "C45": -2.9, "C46": 1.4, "C56": -1.5}, "density_g_per_cm3": 6.28, "hydrostatic_bulk_modulus_GPa": 63.0, "bulk_modulus_bounds_GPa": [63.0, 64.0], "shear_modulus_bounds_GPa": [11.1, 12.7], "universal_anisotropy_index": 0.74, "bulk_over_shear_modulus": 5.34, "young_moduli_along_x_y_z_GPa": [36.3, 43.7, 42.7], "linear_compressibilities_along_x_y_z_per_TPa": [5.85, 4.05, 5.95], "longitudinal_sound_speed_km_per_s": 3.55, "transverse_sound_speed_km_per_s": 1.38, "mean_sound_speed_km_per_s": 1.56, "debye_temperature_K": 172, "minimum_lattice_thermal_conductivity_W_per_m_K": 0.48}, "structure": {"cell": {"a": 7.56, "b": 7.598, "c": 7.664, "alpha": 90.14, "beta": 119.59, "gamma": 119.65}, "sites": [["Ag", "1a", 0, 0, 0], ["Ag", "1a", 0.0237, 0.8028, 0.3918], ["Ag", "1a", 0.2794, 0.2577, 0.4509], ["Ag", "1a", 0.3288, 0.0399, 0.8709], ["Ag", "1a", 0.4788, 0.4984, 1.0019], ["Ag", "1a", 0.5169, 0.0165, 0.4621], ["Ag", "1a", 0.6052, 0.6569, 0.4301], ["Ag", "1a", 0.6902, 0.9616, 0.1507], ["Ag", "1a", 0.9335, 0.3854, 0.4745], ["Al", "1a", 0.9464, 0.496, 0.9588], ["S", "1a", 0.1761, 0.6103, 0.3173], ["S", "1a", 0.205, 0.6384, 0.8561], ["S", "1a", 0.4655, 0.2683, 0.2385], ["S", "1a", 0.6897, 0.6007, 0.8124], ["S", "1a", 0.7141, 0.1358, 0.8585], ["S", "1a", 0.9709, 0.0462, 0.5458]], "relaxed_in": "r²SCAN", "starting_structure": "a calculated one from the Alexandria database"}, "ground_state": {"method": "r²SCAN", "program": "dft", "energy_above_hull_meV_per_atom": 1, "magnetic_order": "none"}, "run_times": {"this_property": ["r²SCAN relaxation in a fixed cell for the elastic constants, 13 runs (16 atoms, 8×8×8 k-mesh): from 76 s (2 steps) to 4.6 min (6 steps) on 16 vCPUs, summing to 33 min.", "r²SCAN single point for the elastic constants (16 atoms, 8×8×8 k-mesh): 58 s on 16 vCPUs (AMD EPYC).", "Together these used 9.0 vCPU-hours."]}}